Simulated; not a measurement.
{"formula": "Hf2CoZn", "space_group": "P4/mmm", "property": "relaxed structure and formation energy", "method": {"name": "r²SCAN", "program": "dft", "known_error": "On magnetic metals in our tests, it missed measured formation enthalpies by 0.08 eV per atom and volumes by 2% on average. Its competing phases and elements may have used any of our builds. Put on one zero, their energies agreed within 0.13 meV per atom in nine of ten, but about one magnetic run in fifty ended in another state."}, "notes": ["A learned potential took the relaxation's first steps, and DFT finished it. No distortion of lower symmetry was looked for, except any that an order of spins or orbitals brings, so the crystal may be unstable against one.", "The values with spin–orbit coupling rest on a further run, with no atom moved and the spins started along c. All the others leave it out.", "The hull is built from a list of measured and predicted phases of these elements, in the same method. Most of those were relaxed by a learned potential and then loosely by DFT, which in a few left the potential's cell as it was.", "In our tests the cohesive energies of 22 transition metals missed by 0.4 eV per atom on average, and a compound carries its elements' errors in proportion.", "The states at the Fermi level are averaged over about 0.1 eV.", "The formation energy is relative to hcp Hf, ferromagnetic fcc Co (lower in r²SCAN than its usual form) and hcp Zn.", "Our list of phases has no other structure of this formula, so none was compared.", "r²SCAN puts the magnetic metals Cr, Fe and Co too low in energy beside many of their compounds, so one that has been made can seem unstable, most of all where that element is among its competing phases. In our tests, the formation energies of CoSb, Co₂P, Zr₂Co, HfCo₂, FeGe, FeSi and Cr₃Si lay about 0.1 to 0.2 eV per atom above measured ones, but those of Pt's alloys with Cr or Fe (CrPt₃, FePt, FePt₃ and Fe₃Pt) lay about as far below.", "r²SCAN can give a metal moments that are too large, or that the real one lacks, and can choose the wrong order."], "structure": {"cell": {"a": 4.569, "c": 3.228}, "sites": [["Hf", "2e", 0, 0.5, 0.5], ["Co", "1a", 0, 0, 0], ["Zn", "1c", 0.5, 0.5, 0]], "relaxed_in": "r²SCAN", "before_relaxation": {"source": "a calculated one from the Alexandria database", "space_group": "P4/mmm", "cell": {"a": 4.536, "c": 3.268}, "sites": [["Hf", "2e", 0, 0.5, 0.5], ["Co", "1a", 0, 0, 0], ["Zn", "1c", 0.5, 0.5, 0]]}}, "values": {"formation_energy_eV_per_atom": -0.273, "energy_above_hull_meV_per_atom": 56, "cohesive_energy_eV_per_atom": 5.0, "band_gap_eV": 0.0, "states_at_fermi_level_per_eV_per_atom": 0.76, "unenhanced_sommerfeld_coefficient_mJ_per_K2_per_mol_of_atoms": 1.79, "density_g_per_cm3": 11.86, "volume_Å3_per_atom": 16.85, "magnetic_order": "antiferromagnetic", "kind_of_order_is_decided_in_this_method": true, "net_moment_μB_per_formula_unit": 0.0, "formation_energy_with_spin_orbit_eV_per_atom": -0.277, "band_gap_with_spin_orbit_eV": 0.0, "states_at_fermi_level_with_spin_orbit_per_eV_per_atom": 0.77, "dimensions_of_bonding": 3, "is_polar": false, "nearest_neighbours_Å": {"Hf–Co": 2.8, "Hf–Zn": 2.8}, "neighbours": {"Hf": "4 Co at 2.80 Å, 4 Zn at 2.80 Å and 6 Hf at 3.23 Å", "Co": "8 Hf at 2.80 Å, 2 Co at 3.23 Å and 4 Zn at 3.23 Å", "Zn": "8 Hf at 2.80 Å, 2 Zn at 3.23 Å and 4 Co at 3.23 Å"}, "lowest_mixture_of_other_formulas": [{"formula": "HfCo", "space_group": "Pm-3m", "share_of_atoms": 0.5, "formation_energy_eV_per_atom": -0.412, "structure_is_from": "the Materials Project"}, {"formula": "Hf6Zn7", "space_group": "R-3m", "share_of_atoms": 0.406, "formation_energy_eV_per_atom": -0.256, "structure_is_from": "OQMD"}, {"formula": "Hf2Zn", "space_group": "I4/mmm", "share_of_atoms": 0.094, "formation_energy_eV_per_atom": -0.202, "structure_is_from": "the Materials Project"}], "energy_above_that_mixture_meV_per_atom": 56}, "run_times": {"relaxation_and_ground_state": ["The learned potential PET-OMat, first guess at the structure, which DFT may not use (4 atoms): 6 s on 4 vCPUs (AMD EPYC).", "r²SCAN single point, 12 runs: from 9 s (4 atoms, 175 k-points, spin-polarised) to 61 s (16 atoms, 128 k-points, spin-polarised, light settings) on 4 vCPUs (Intel Xeon), summing to 5.0 min.", "r²SCAN single point, 3 runs (spin-polarised): from 21 s (16 atoms, 128 k-points, light settings) to 69 s (8 atoms, 1,584 k-points) on 16 vCPUs (Intel Xeon), summing to 2.1 min.", "r²SCAN relaxation (4 atoms, 512 k-points, spin-polarised, 5 steps): 26 s on 4 vCPUs (Intel Xeon).", "r²SCAN relaxation, 3 runs (spin-polarised, 4 steps): from 30 s (4 atoms, 3,146 k-points) to 70 s (8 atoms, 1,584 k-points) on 16 vCPUs (Intel Xeon), summing to 2.5 min.", "r²SCAN single point with band energies (8 atoms, 1,584 k-points, bands at 269 k-points, spin-polarised): 95 s on 16 vCPUs (Intel Xeon).", "r²SCAN single point with density of states (8 atoms, 180 k-points, 1,440-point k-mesh for the density of states, spin-polarised): 21 s on 16 vCPUs (Intel Xeon).", "r²SCAN+SOC single point with density of states (8 atoms, 180 k-points, 1,440-point k-mesh for the density of states): 74 s on 16 vCPUs (Intel Xeon).", "Together these used 2.5 vCPU-hours."]}}